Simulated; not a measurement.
{"formula": "AcPtSn2", "space_group": "Cmcm", "property": "optical response and colour of a metal", "method": {"name": "r²SCAN", "program": "dft", "known_error": "In our tests on 21 metals, its reflectance near 633 nm missed the measured one by 4 percentage points in the median, but by 19 to 28 in copper, TiN and AuAl₂, and in an earlier test by 38 in VN."}, "notes": ["The spectrum is that of independent particles, without local fields or spin–orbit coupling. The free electrons' damping isn't calculated, but taken as 0.1 eV. The transitions between bands are smeared by 0.1 eV, and their lifetimes, which would smooth peaks and dips, are left out.", "A reflectance is a flat surface's at normal incidence, and the colour is that of its mirror reflection in daylight. They and ε are means over polarisations. The film is free-standing and has that mean ε, and the sunlight is AM1.5G. The sphere is far smaller than the wavelength, and a value for a range is a mean over photon energy.", "The lowest plasmon is taken as the first energy at which ε₁ rises through zero with an ε₂ under 2, or under 5 if that zero is sharp. The strongest peak of energy loss can lie far higher. Over 8 eV ε₁ often grazes zero, so the plasmon can be many eV wide, and another zero could have counted. Its energy hasn't been tested against measurement."], "caution": "The crystal's structure or ground state is in some doubt; see the notes after the results.", "structure": {"cell": {"a": 4.667, "b": 19.175, "c": 4.748}, "sites": [["Ac", "4c", 0, 0.1101, 0.25], ["Pt", "4c", 0, 0.3207, 0.25], ["Sn", "4c", 0, 0.4586, 0.25], ["Sn", "4c", 0, 0.7491, 0.25]], "relaxed_in": "r²SCAN", "starting_structure": "a calculated one, made by putting other elements into a structure from the Materials Project or the Crystallography Open Database and relaxing it with the learned potential PET-OMat"}, "values": {"unscreened_plasma_energy_of_free_electrons_eV": 4.17, "least_unscreened_plasma_energy_over_polarisations_eV": 2.84, "polarisation_of_plasmon_and_onset": "along a", "lowest_plasmon_eV": 12.2, "interband_onset_eV": null, "reflectance_percent": {"450 nm": 47, "550 nm": 48, "633 nm": 49, "650 nm": 49}, "permittivity_at_633_nm": {"ε1": 2.1, "ε2": 17}, "interband_ε2": {"0.5 eV": 38, "0.75 eV": 36, "1 eV": 24, "1.25 eV": 19, "1.5 eV": 18, "2 eV": 17, "3 eV": 14, "5 eV": 7.5}, "colour_CIELAB": {"L*": 75, "a*": 0, "b*": 1, "C*": 1}, "sunlight_absorbed_by_an_opaque_piece_percent": 45, "daylight_through_a_10_nm_film_percent": 28, "width_of_hyperbolic_range_eV": 0.0, "absorption_of_a_small_sphere_in_water_um2_per_um3": {"400 to 700 nm": 16, "700 to 1350 nm": 6.9}, "mean_interband_ε2_from_800_to_2500_nm": 26}, "ground_state": {"method": "r²SCAN", "program": "dft", "energy_above_hull_meV_per_atom": 0, "magnetic_order": "none"}, "notes_on_the_results": {"notes": ["The free electrons' plasma energy is 4.17 eV (4.8 along a, 2.8 along b and 4.6 along c). The plasmon is given for light polarised along a, where the crystal conducts best. That polarisation's ε₁ first rises through zero at 1.68 eV, but with an ε₂ of 13 that is too damped to count as a plasmon. The lowest zero that is sharp, or has little loss, is the plasmon at 12.20 eV.", "For light polarised along a, the ε₂ of the transitions between bands is already over 1 at 0.3 eV, the lowest energy that is looked at, so no onset is given. A clear window, in which it stays under 1 just above the plasmon, is looked for only where the plasmon lies under 5 eV.", "At 633 nm, by axis, ε is 2.5 + 14i along a, 4.7 + 21i along b and −0.80 + 16i along c. Depending on the polarisation, it reflects 45% along a, 51% along b and 51% along c, a contrast of 6 points.", "The absorption of a small sphere of it in water has no strong, clear peak between 0.5 and 5 eV, but rises to 59 μm² per μm³ by 5 eV. The sphere's plasmon needs ε₁ near −3.5 and a small ε₂.", "From 3.96 eV to 5.54 eV, ε₁ is negative for one polarisation and positive for another, and that is the widest of several such stretches. But to count as hyperbolic it has to be larger in size than ε₂ in both, and no such range is 0.05 eV wide. Within that stretch it comes nearest at 4.96 eV, where ε is 1.9 + 7.7i along a, −3.0 + 7.7i along b and −0.35 + 6.9i along c.", "The remaining notes are on the crystal's structure and ground state.", "Learned potentials relaxed some other structures of this formula and put them higher, and DFT didn't calculate them, so one may still be lower."]}, "run_times": {"this_property": ["r²SCAN single point with independent-particle optics (8 atoms, 270 k-points, 93 empty bands, k·p interpolation between the k-points): 54 min on 4 vCPUs (Intel Xeon)."]}}